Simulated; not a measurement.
{"formula": "Ca2ScPt4Si3", "space_group": "P-4m2", "property": "electric field gradients and quadrupole couplings", "method": {"name": "r²SCAN", "program": "dft", "known_error": "These runs use's own PAW data, which differ from the ground state's."}, "notes": ["The gradients are for atoms at rest. Vzz is the tensor's principal value of largest size. A coupling is the size of eQVzz/h, for the isotope's tabulated quadrupole moment Q (Stone, IAEA, INDC(NDS)-0833, 2021). A site's number counts its element's sites in the structure's order.", "Spin–orbit coupling is left out, which can move the gradients at and beside Pt. In our tests it moved some heavy elements' by next to nothing, and Bi's in Bi₂Se₃ by over half."], "caution": "Some of these results are doubtful; see the notes after them.", "values": {"sites": {"Ca": {"Vzz_1e21_V_per_m2": 1.56, "asymmetry": 0.29, "isotope": "43Ca", "quadrupole_coupling_size_MHz": 1.54, "highest_NQR_line_MHz": 0.328}, "Sc": {"Vzz_1e21_V_per_m2": 2.31, "asymmetry": 0.0, "isotope": "45Sc", "quadrupole_coupling_size_MHz": 12.3, "highest_NQR_line_MHz": 2.63}, "Pt1": {"Vzz_1e21_V_per_m2": 8.49, "asymmetry": 0.0, "Vzz_axis": "along c"}, "Pt2": {"Vzz_1e21_V_per_m2": 4.49, "asymmetry": 0.0, "Vzz_axis": "along c"}, "Pt3": {"Vzz_1e21_V_per_m2": 41.5, "asymmetry": 0.04, "Vzz_axis": "at right angles to c"}, "Si1": {"Vzz_1e21_V_per_m2": 2.07, "asymmetry": 0.0}, "Si2": {"Vzz_1e21_V_per_m2": -2.01, "asymmetry": 0.29}}}, "structure": {"cell": {"a": 4.175, "c": 10.519}, "sites": [["Ca", "2g", 0, 0.5, 0.2623], ["Sc", "1a", 0, 0, 0], ["Pt", "1c", 0.5, 0.5, 0.5], ["Pt", "1d", 0, 0, 0.5], ["Pt", "2g", 0, 0.5, 0.8491], ["Si", "1b", 0.5, 0.5, 0], ["Si", "2g", 0, 0.5, 0.6245]], "relaxed_in": "r²SCAN", "starting_structure": "a calculated one from the Alexandria database"}, "ground_state": {"method": "r²SCAN", "program": "dft", "energy_above_hull_meV_per_atom": 71, "magnetic_order": "none"}, "notes_on_the_results": {"notes": ["At Pt2, a coarser mesh of k-points changes the gradient by 5%.", "By Löwdin's projections in the DFT code, Pt1's d orbitals hold 9.01 electrons, and dxy + dx²−y² − (dxz + dyz)/2 − dz² is −0.07, with z along the axis of Vzz; Pt2's d orbitals hold 9.01 electrons, and dxy + dx²−y² − (dxz + dyz)/2 − dz² is −0.05, with z along the axis of Vzz; Pt3's d orbitals hold 9.01 electrons, and dxy + dx²−y² − (dxz + dyz)/2 − dz² is −0.04, with z along the axis of Vzz. These counts move charge from anions to cations, so they compare only between sites with like neighbours, and to about 0.03 electron. A positive imbalance makes Vzz more positive, but uneven p orbitals, which aren't counted, often outweigh it.", "The gradient at Pt1, Pt2 and Pt3 is what is left of large parts that cancel.", "At Ca, Sc, Si1 and Si2, a coarser mesh of k-points may change the gradient by up to a quarter, or by 0.04 × 10²¹ V/m² where it is small.", "We haven't compared a gradient at Pt1, Pt2 and Pt3 with measurement, so the known error doesn't cover it."]}, "run_times": {"this_property": ["r²SCAN single point with electric field gradients (10 atoms, 2,250 k-points): 95 s on 4 vCPUs (Intel Xeon).", "r²SCAN single point with electric field gradients on a coarser k-mesh as a check (10 atoms, 968 k-points): 78 s on 4 vCPUs (Intel Xeon).", "r²SCAN single point (10 atoms, 486 k-points): 33 s on 4 vCPUs (AMD EPYC).", "Together these used 14 vCPU-minutes."]}}